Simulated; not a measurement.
{"formula": "Hf3Ni4Si2", "space_group": "P-62m", "property": "electric field gradients and quadrupole couplings", "method": {"name": "r²SCAN", "program": "our DFT code", "known_error": "In our tests on 74 crystals, 83 quadrupole couplings of various elements lay typically 10% from the measured ones, and within 25% four times in five, though small ones can be far off."}, "notes": ["The gradients are for atoms at rest. Vzz is the tensor's principal value of largest size. A coupling is the size of eQVzz/h, for the isotope's tabulated quadrupole moment Q (Stone, IAEA, INDC(NDS)-0833, 2021). A site's number counts its element's sites in the structure's order.", "Spin–orbit coupling is left out, which can move the gradients at and beside Hf. In our tests it moved some heavy elements' by next to nothing, and Bi's in Bi₂Se₃ by over half."], "caution": "Some of these results are doubtful; see the notes after them.", "values": {"sites": {"Hf": {"Vzz_1e21_V_per_m2": 5.42, "asymmetry": 0.44, "Vzz_axis": "along c", "isotope": "177Hf", "quadrupole_coupling_size_MHz": 442, "highest_NQR_line_MHz": 92.7}, "Ni1": {"Vzz_1e21_V_per_m2": -2.84, "asymmetry": 0.0, "isotope": "61Ni", "quadrupole_coupling_size_MHz": 11.1, "highest_NQR_line_MHz": 5.56}, "Ni2": {"Vzz_1e21_V_per_m2": 1.42, "asymmetry": 0.33, "isotope": "61Ni", "quadrupole_coupling_size_MHz": 5.57, "highest_NQR_line_MHz": 2.84}, "Si": {"Vzz_1e21_V_per_m2": -1.54, "asymmetry": 0.0}}}, "structure": {"cell": {"a": 6.262, "c": 3.8}, "sites": [["Hf", "3f", 0.3948, 0, 0], ["Ni", "1a", 0, 0, 0], ["Ni", "3g", 0.7543, 0, 0.5], ["Si", "2d", "1/3", "2/3", 0.5]], "relaxed_in": "r²SCAN", "starting_structure": "a calculated one from the Alexandria database"}, "ground_state": {"method": "r²SCAN", "program": "our DFT code", "energy_above_hull_meV_per_atom": 77, "magnetic_order": "none"}, "notes_on_the_results": {"notes": ["The gradient at Ni1 and Ni2 is less sure than the known error says. In our repeats of gradients over 0.3 × 10²¹ V/m² that passed our other checks, our DFT code's and VASP's sizes differed by over a quarter at 17 of 48 sites of Ni and 12 of 44 of Ir, against 4% of all others.", "At Ni1, Ni2 and Si, a coarser mesh of k-points may change the gradient by up to a quarter, or by 0.04 × 10²¹ V/m² where it is small."]}, "run_times": {"this_property": ["Our DFT code, r²SCAN single point with electric field gradients (9 atoms, 3,718 k-points): 33 s on 16 vCPUs (AMD EPYC).", "Our DFT code, r²SCAN single point with electric field gradients (9 atoms, 1,700 k-points): 66 s on 4 vCPUs (AMD EPYC).", "Together these used 13 vCPU-minutes."]}}